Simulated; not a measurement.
{"formula": "Eu3SbO6", "space_group": "R-3", "property": "relaxed structure and formation energy", "method": {"name": "r²SCAN", "program": "dft", "known_error": "On oxides and halides in our tests, it missed measured formation enthalpies by 0.07 eV per atom and volumes by 1% on average. Its competing phases and elements may have used any of our builds. Put on one zero, their energies agreed within 0.13 meV per atom in nine of ten, but about one magnetic run in fifty ended in another state."}, "notes": ["A learned potential took the relaxation's first steps, and DFT finished it. No distortion of lower symmetry was looked for, except any that an order of spins or orbitals brings, so the crystal may be unstable against one.", "The values with spin–orbit coupling rest on a further run, with no atom moved and the spins started along c. All the others leave it out.", "The hull is built from a list of measured and predicted phases of these elements, in the same method. Most of those were relaxed by a learned potential and then loosely by DFT, which in a few left the potential's cell as it was.", "A label such as Sb1 counts that element's sites, in the structure's order.", "Our list of phases has no other structure of this formula, so none was compared.", "r²SCAN can make the volume of a compound of divalent Eu 5% too small.", "r²SCAN can choose the wrong magnetic order in a metal."], "caution": "Some of these results are doubtful; see the notes after them.", "structure": {"cell": {"a": 9.769, "c": 11.374}, "sites": [["Eu", "18f", 0.0379, 0.268, 0.2084], ["Sb", "3a", 0, 0, 0], ["Sb", "3b", 0, 0, 0.5], ["O", "18f", 0.0257, 0.1757, 0.8944], ["O", "18f", 0.0288, 0.1879, 0.4058]], "relaxed_in": "r²SCAN", "before_relaxation": {"source": "a guess, made by putting other elements into another crystal's structure, and relaxing or resizing it with learned potentials", "space_group": "R-3", "cell": {"a": 9.749, "c": 11.393}, "sites": [["Eu", "18f", 0.0384, 0.2677, 0.2083], ["Sb", "3a", 0, 0, 0], ["Sb", "3b", 0, 0, 0.5], ["O", "18f", 0.0256, 0.1759, 0.8944], ["O", "18f", 0.0284, 0.1884, 0.4062]]}}, "values": {"formation_energy_eV_per_atom": -2.787, "energy_above_hull_meV_per_atom": 2, "cohesive_energy_eV_per_atom": 5.4, "band_gap_eV": 0.0, "states_at_fermi_level_per_eV_per_atom": 1.2, "unenhanced_sommerfeld_coefficient_mJ_per_K2_per_mol_of_atoms": 2.83, "density_g_per_cm3": 7.14, "volume_Å3_per_atom": 15.67, "magnetic_order": "ferromagnetic", "kind_of_order_is_decided_in_this_method": true, "net_moment_μB_per_formula_unit": 20.0, "formation_energy_with_spin_orbit_eV_per_atom": -2.792, "band_gap_with_spin_orbit_eV": 0.0, "states_at_fermi_level_with_spin_orbit_per_eV_per_atom": 1.4, "dimensions_of_bonding": 3, "is_polar": false, "nearest_neighbours_Å": {"Sb–O": 2.01, "Eu–O": 2.36}, "neighbours": {"Eu": "6 O at 2.36 to 2.55 Å", "Sb1": "6 O at 2.01 Å [SbO₆ octahedron]", "Sb2": "6 O at 2.02 Å [SbO₆ octahedron, angles 86 to 94°]", "O1": "1 Sb at 2.01 Å and 3 Eu (1 at 2.39, 1 at 2.45 and 1 at 2.46 Å)", "O2": "1 Sb at 2.02 Å and 3 Eu (1 at 2.36, 1 at 2.45 and 1 at 2.55 Å)"}, "shortest_distances_of_other_pairs_Å": {"Eu–Sb": 3.41, "Eu–Eu": 3.58}, "lowest_mixture_of_other_formulas": [{"formula": "Eu5Sb3O14", "space_group": "R-3m", "share_of_atoms": 0.6, "formation_energy_eV_per_atom": -2.626, "structure_is_by_analogy": true}, {"formula": "Eu3O4", "space_group": "Pnma", "share_of_atoms": 0.382, "formation_energy_eV_per_atom": -3.175, "structure_is_from": "the Materials Project"}, {"formula": "Sb", "share_of_atoms": 0.018}], "energy_above_that_mixture_meV_per_atom": 2}, "notes_on_the_results": {"notes": ["The states at the Fermi level are averaged over about 0.1 eV. Its bands overlap so little that this average may be what gives it most of them, so they and the Sommerfeld coefficient are only rough.", "Through its 6 O, Eu shares edges with 4 Eu and 2 Sb, and corners with 4 Eu (Eu–O–Eu 112 to 120°) and 2 Sb. Through its 6 O, each Sb shares edges with 6 Eu, and corners with 6 Eu.", "The formation energy is relative to distorted bcc Eu (antiferromagnetic in r²SCAN), rhombohedral Sb and O₂ molecules.", "The relaxed crystal is itself among the listed phases, one built by analogy with a form of Ca₃WO₆.", "Any gap is under 0.05 eV, as the valence and conduction bands touch or nearly do. r²SCAN puts europium's filled 4f states too high, which often closes a gap, and then makes its magnetic order unreliable. In that functional the crystal's electrons nearly fill whole bands, so the real one may well be a semiconductor.", "Spin–orbit coupling's change in the states at the Fermi level is so large that it may come from a sharp peak in the density of states, and is then unreliable."]}, "run_times": {"relaxation_and_ground_state": ["The learned potential PET-OMat, first guess at the structure, which DFT may not use (20 atoms): 13 s on 4 vCPUs (AMD EPYC).", "r²SCAN single point (20 atoms, 32 k-points, spin-polarised): 36 s on 4 vCPUs (Intel Xeon).", "r²SCAN single point, 14 runs (spin-polarised): from 14 s (20 atoms, 108 k-points, light settings) to 2.6 min (20 atoms, 320 k-points) on 16 vCPUs, summing to 15 min.", "r²SCAN relaxation, 3 runs (spin-polarised): from 40 s (20 atoms, 128 k-points, 5 steps) to 5.2 min (20 atoms, 320 k-points, 4 steps) on 16 vCPUs, summing to 9.3 min.", "r²SCAN single point with band energies, 2 runs (20 atoms, 320 k-points, spin-polarised): 44 s (bands at 25 k-points) and 84 s (bands at 136 k-points) on 16 vCPUs (Intel Xeon).", "r²SCAN single point with density of states (20 atoms, 54 k-points, 432-point k-mesh for the density of states, spin-polarised): 19 s on 16 vCPUs (AMD EPYC).", "r²SCAN+SOC single point with density of states (20 atoms, 54 k-points, 432-point k-mesh for the density of states): 82 s on 16 vCPUs (Intel Xeon).", "Together these used 7.6 vCPU-hours."]}}